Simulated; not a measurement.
{"formula": "Nb2FePt9", "space_group": "P4/mmm", "property": "magnetocrystalline anisotropy and orbital moments", "method": {"name": "r²SCAN with spin–orbit coupling, in the projected form, by second variation, summed by tetrahedra", "program": "dft", "known_error": "On 20 ferromagnetic metals in our tests, given their measured structures and orders, it had the measured easy direction for 16 and the anisotropy constant within a factor of two for 10, but another order can reverse its sign. r²SCAN has no unique form for spins that can tilt. On 60 random magnets with small cells, in the DFT code but with smearing, older PAW data and coarser k-meshes, the spin–orbit part in its multicollinear form, which we trust less, differed from the projected form's by a median of 21%, and had the other sign for 6. In the projected form, second variation came within 10% of self-consistent runs for 56 of the 58 of those that had both."}, "notes": ["In the calculated order, spins are opposed in half of the Fe–Fe pairs at 3.96 Å and in all at 5.59 Å. The real crystal's pattern can be another.", "With so heavy an element, second variation can be a third off a self-consistent result.", "The anisotropy is for 0 K, and includes the dipolar energy. We haven't tested the orbital moments against measurements.", "An element's sites are numbered as they come in the structure.", "The remaining notes are on the crystal's structure and ground state.", "r²SCAN puts the magnetic metals Cr, Fe and Co too low in energy beside many of their compounds, so one that has been made can seem unstable, most of all where that element is among its competing phases.", "r²SCAN can give a metal moments that are too large, or that the real one lacks, and can choose the wrong order."], "caution": "The crystal's structure or ground state is in some doubt; see the notes after the results.", "values": {"anisotropy_constant_MJ_per_m3": 0.24, "anisotropy_energy_meV_per_magnetic_atom": 0.28, "easy_axis": "c", "hard_axis": "a", "direction_is_clear_of_the_k_point_error": true, "orbital_moments_μB": {"spins along c": {"Nb": -0.003, "Fe": 0.057, "Pt4": 0.008}, "spins along b": {"Nb": 0.0, "Fe": 0.078, "Pt4": 0.008}}}, "structure": {"cell": {"a": 3.956, "c": 11.797}, "sites": [["Nb", "2g", 0, 0, 0.3252], ["Fe", "1a", 0, 0, 0], ["Pt", "1c", 0.5, 0.5, 0], ["Pt", "2e", 0, 0.5, 0.5], ["Pt", "2h", 0.5, 0.5, 0.3343], ["Pt", "4i", 0, 0.5, 0.1673]], "relaxed_in": "r²SCAN", "starting_structure": "a calculated one from the Alexandria database"}, "ground_state": {"method": "r²SCAN", "program": "dft", "energy_above_hull_meV_per_atom": 34, "magnetic_order": "antiferromagnetic"}, "notes_on_the_results": {"notes": ["Spin–orbit coupling is added to the collinear state by second variation. In r²SCAN the spin moments within atomic spheres are Nb ±0.05, Fe ±3.46 μB.", "The easiest direction is c. Spins along b cost 0.279 meV per magnetic atom more, and along a, the hardest, 0.615. The barrier between the first two is K = 0.242 MJ/m³, to within about 0.017 from the k-points and how they are summed. The order has less symmetry than the crystal, and this is for the domain whose spins are reversed by the shortest step along b and kept by that along a.", "In meV per magnetic atom, the energy along b less that along c is made of +0.274 from spin–orbit coupling in second variation with smearing, −0.030 from removing the smearing and +0.035 from the dipolar fields between the atoms (without a sample's shape). Half the change in each element's spin–orbit energy is Nb +0.023, Fe −0.409, Pt +0.592. That splits what two elements cause together equally between them, and would add up to the first part if second order were exact.", "Orbital moments are means over a site's atoms, projected on orthogonalised (Löwdin) atomic orbitals, in second variation, and positive where parallel to the atom's spin.", "The dipolar part is summed over the spin density of the run without spin–orbit coupling. It leaves out each atom's field on itself, taking an atom to be all the points that lie nearest to it.", "In its projected form, r²SCAN sees the spin density only along the direction that is being tested, so a tilt of the spins away from that direction has no exchange field.", "The finest k-mesh has 1,440 points. The directions' energies are summed on it by tetrahedra, which have no smearing but converge more slowly with the k-mesh. The density, the spin and orbital moments and the elements' shares have a Gaussian smearing of 0.1 eV. The PAW data and the cutoff, of 627 eV, are the defaults of the DFT code.", "The remaining notes are on the crystal's structure and ground state.", "In its magnetic order, a distortion strains the crystal by up to 0.4%, which is averaged out in the structure that is given."]}, "run_times": {"this_property": ["r²SCAN single point (24 atoms, 180 k-points, spin-polarised): 81 s on 16 vCPUs (Intel Xeon).", "NumPy and SciPy, dipolar sum over the spin density: 15 s on 16 vCPUs (Intel Xeon).", "r²SCAN single point with force-theorem magnetic anisotropy, continued from the converged state (24 atoms, 180 k-points, 1,440-point k-mesh for the non-self-consistent bands, spin-polarised): 14 min on 16 vCPUs (Intel Xeon).", "Together these used 4.3 vCPU-hours."]}}